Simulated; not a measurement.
{"formula": "Ga3AlN4", "space_group": "Pm", "property": "surface energy and band edges", "of": {"face": "(0 1 1)", "terminations": ["Ga2N2, with GaAlN2 at 0.91 Å beneath it as cut", "GaAlN2, with Ga2N2 at 0.91 Å beneath it as cut"]}, "method": {"name": "r²SCAN on a slab, with HSE06 for the band edges that are marked so", "program": "dft", "known_error": "In our tests on ten faces, ionisation energies were on average 0.4 eV off in HSE06 and 0.8 in r²SCAN, and up to 1.1 and 1.7 too low (MgO), and seven faces' affinities 0.3 and 0.4 eV off on average, and up to 0.9 and 1.2; the surface energy is untested."}, "notes": ["The band edges are the crystal's own, and leave out the face's states in the gap, which either side may hold.", "The cut breaks 9.2 Ga–N (1.94 to 1.95 Å) and 3.1 Al–N (1.90 Å) bonds per nm², for the two new faces together.", "The slab's two sides differ, so its energy and stress are their means, and any pair of numbers is in the order of the terminations.", "The slab is bare and stoichiometric. A learned potential (PET-OMat) chose its cut and starting positions, from which r²SCAN relaxed it, with its middle held. A reconstruction may have been missed.", "The remaining notes are on the crystal's structure and ground state.", "The gap in r²SCAN is typically 20 to 30% too narrow, by our tests."], "caution": "Some of these results are doubtful; see the notes after them.", "values": {"mean_surface_energy_J_per_m2": 1.99, "ionisation_energy_eV": [6.02, 5.97], "electron_affinity_eV": [3.14, 3.09], "ionisation_energy_hse06_eV": [6.42, 6.43], "electron_affinity_hse06_eV": [2.7, 2.71], "filled_surface_states_above_valence_top_eV": 0.15, "empty_surface_states_below_conduction_bottom_eV": 0.36, "mean_tensile_surface_stress_averaged_over_directions_N_per_m": -1.5, "outer_atoms_move_out_from_slab_middle_A": [{"N": -0.07, "Ga": -0.25}, {"Ga": -0.26, "N": 0.0, "Al": -0.29}]}, "structure": {"cell": {"a": 5.139, "b": 3.163, "c": 5.477, "beta": 90.04}, "sites": [["Ga", "1a", 0, 0, 0], ["Ga", "1a", 0.4994, 0, 0.6653], ["Ga", "1b", 0.0001, 0.5, 0.4964], ["Al", "1b", 0.4987, 0.5, 0.1642], ["N", "1a", 0.3819, 0, 0.0055], ["N", "1a", 0.879, 0, 0.6653], ["N", "1b", 0.3798, 0.5, 0.4909], ["N", "1b", 0.8675, 0.5, 0.1642]], "relaxed_in": "r²SCAN", "starting_structure": "a calculated one from the Materials Project", "slab": {"atoms": 48, "thickness_A": 16.4, "surface_cell": {"a": 5.14, "b": 6.32, "gamma": 90.0}}}, "ground_state": {"method": "r²SCAN", "program": "dft", "energy_above_hull_meV_per_atom": 4, "magnetic_order": "none"}, "notes_on_the_results": {"notes": ["The surface stress isn't converged with thickness: a thinner slab gives -1.2 N/m.", "The remaining notes are on the crystal's structure and ground state.", "An estimate puts this formula's other structure higher. It rests on a stored DFT result in the DFT code's r²SCAN."]}, "run_times": {"this_property": ["The learned potential PET-OMat, first guess at the structure, which DFT may not use (8 atoms): 7 s on 4 vCPUs (AMD EPYC).", "The learned potential PET-OMat, screening and relaxations of candidate slabs, 3 runs (at most 128 atoms): from 38 s (1 face) to 3.2 min (13 faces) on 16 vCPUs, summing to 4.6 min.", "r²SCAN single point, 10 runs: from 9 s (8 atoms, 140 k-points) to 59 s (32 atoms, 16 k-points, cell with vacuum) on 4 vCPUs, summing to 4.3 min.", "r²SCAN single point, 5 runs (16 k-points, cell with vacuum): from 20 s to 34 s (both of those: 48 atoms) on 16 vCPUs, summing to 2.3 min.", "r²SCAN relaxation in a fixed cell (24 atoms, 24 k-points, cell with vacuum, 4 steps): 28 s on 4 vCPUs (Intel Xeon 6975P-C).", "r²SCAN relaxation in a fixed cell, 5 runs (cell with vacuum): from 10 s (32 atoms, 12 k-points, 4 steps) to 31 s (32 atoms, 24 k-points, 4 steps) on 16 vCPUs, summing to 1.8 min.", "r²SCAN single point with band energies, 3 runs (cell with vacuum): from 29 s (32 atoms, 28 k-points, bands at 37 k-points) to 52 s (48 atoms, 16 k-points, bands at 38 k-points) on 16 vCPUs (AMD EPYC), summing to 2.1 min.", "r²SCAN single point with band energies, 2 runs (8 atoms, bands at 1 k-point): 6 s (108 k-points) and 6 s (105 k-points) on 4 vCPUs (AMD EPYC).", "HSE06 single point with band energies (8 atoms, 108 k-points, bands at 1 k-point): 12 s on 16 vCPUs (Intel Xeon).", "HSE06 single point, 3 runs (cell with vacuum): from 77 s (24 atoms, 12 k-points) to 3.1 min (32 atoms, 9 k-points) on 16 vCPUs (AMD EPYC), summing to 6.6 min.", "Together these used 5.0 vCPU-hours.", "These runs were for 3 cuts of its faces together."]}}